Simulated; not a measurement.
{"formula": "Ge5SbTe4", "space_group": "I4/mmm", "property": "optical response and colour of a metal", "method": {"name": "r²SCAN+rVV10", "program": "dft", "known_error": "In our tests on 21 metals, its reflectance near 633 nm missed the measured one by 4 percentage points in the median, but by 19 to 28 in copper, TiN and AuAl₂, and in an earlier test by 38 in VN."}, "notes": ["The spectrum is that of independent particles, without local fields or spin–orbit coupling. The free electrons' damping isn't calculated, but taken as 0.1 eV. The transitions between bands are smeared by 0.1 eV, and their lifetimes, which would smooth peaks and dips, are left out.", "A reflectance is a flat surface's at normal incidence, and the colour is that of its mirror reflection in daylight. They and ε are means over polarisations. The film is free-standing and has that mean ε, and the sunlight is AM1.5G. The sphere is far smaller than the wavelength, and a value for a range is a mean over photon energy.", "The lowest plasmon is taken as the first energy at which ε₁ rises through zero with an ε₂ under 2, or under 5 if that zero is sharp. The strongest peak of energy loss can lie far higher."], "structure": {"cell": {"a": 4.144, "c": 29.729}, "sites": [["Ge", "2a", 0, 0, 0], ["Ge", "4e", 0, 0, 0.2014], ["Ge", "4e", 0, 0, 0.4028], ["Sb", "2b", 0, 0, 0.5], ["Te", "4e", 0, 0, 0.1002], ["Te", "4e", 0, 0, 0.2998]], "relaxed_in": "r²SCAN+rVV10", "starting_structure": "a guess, made by putting other elements into a known structure and scaling its cell"}, "values": {"unscreened_plasma_energy_of_free_electrons_eV": 3.88, "least_unscreened_plasma_energy_over_polarisations_eV": 3.04, "polarisation_of_plasmon_and_onset": "across c", "lowest_plasmon_eV": 5.69, "interband_onset_eV": null, "reflectance_percent": {"450 nm": 82, "550 nm": 80, "633 nm": 82, "650 nm": 82}, "permittivity_at_633_nm": {"ε1": -37, "ε2": 33}, "interband_ε2": {"0.5 eV": 93, "0.75 eV": 88, "1 eV": 88, "1.25 eV": 133, "1.5 eV": 89, "2 eV": 31, "3 eV": 9.7, "5 eV": 1.3}, "plasmonic_quality_−ε1/ε2_at_633_nm": 1.1, "colour_CIELAB": {"L*": 92, "a*": 1, "b*": -1, "C*": 2}, "sunlight_absorbed_by_an_opaque_piece_percent": 20, "daylight_through_a_10_nm_film_percent": 10, "width_of_hyperbolic_range_eV": 0.0, "absorption_of_a_small_sphere_in_water_um2_per_um3": {"400 to 700 nm": 5.7, "700 to 1350 nm": 1.3}, "mean_interband_ε2_from_800_to_2500_nm": 101}, "ground_state": {"method": "r²SCAN+rVV10", "program": "dft", "energy_above_hull_meV_per_atom": 100, "magnetic_order": "none"}, "notes_on_the_results": {"notes": ["The free electrons' plasma energy is 3.88 eV (4.2 across c and 3.0 along c). The plasmon is given for light polarised across c, where the crystal conducts best. That polarisation's ε₁ first rises through zero at 0.36 eV, but with an ε₂ of 137 that is too damped to count as a plasmon. The lowest zero that is sharp, or has little loss, is the plasmon at 5.69 eV. By axis, the lowest plasmons are: 5.69 eV (a zero at 0.36 eV is too damped) across c and 5.68 eV (a zero at 0.27 eV is too damped) along c.", "Up to 8 eV, the mean ε₂ of the transitions between bands has local peaks of 138 at 1.3 eV and 8.0 at 6.7 eV. For light polarised across c, the ε₂ of the transitions between bands is already over 1 at 0.3 eV, the lowest energy that is looked at, so no onset is given. A clear window, in which it stays under 1 just above the plasmon, is looked for only where the plasmon lies under 5 eV.", "The absorption of a small sphere of it in water has no strong, clear peak between 0.5 and 5 eV, but rises to 400 μm² per μm³ by 5 eV. The sphere's plasmon needs ε₁ near −3.5 and a small ε₂.", "From 1.25 eV to 1.33 eV, ε₁ is negative for one polarisation and positive for another, and that is the widest of several such stretches. But to count as hyperbolic it has to be larger in size than ε₂ in both, and no such range is 0.05 eV wide. Within that stretch it comes nearest at 1.30 eV, where ε is −12 + 118i across c and 27 + 184i along c."]}, "run_times": {"this_property": ["r²SCAN+rVV10 single point with independent-particle optics (10 atoms, 256 k-points, 71 empty bands): 36 min on 4 vCPUs (AMD EPYC)."]}}